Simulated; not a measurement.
{"formula": "Sc6FeAg2", "space_group": "Amm2", "property": "magnetic ground state among collinear orders", "method": {"name": "r²SCAN", "program": "dft", "known_error": "On metals of V to Ni other than oxides and halides in our tests, it told rightly whether a magnet has a net moment or is an antiferromagnet in 82 of 96, made strong magnets' net moments 14% too large on average, and gave moments to 13 of 22 that have no magnetic order. Its competing phases and elements may have used any of our builds. Put on one zero, their energies agreed within 0.13 meV per atom in nine of ten, but about one magnetic run in fifty ended in another state."}, "notes": ["The moments are spins alone, and a site's is that within a sphere whose radius is about 0.4 of its atom's shortest bond.", "A label such as Sc1 counts that element's sites, in the structure's order.", "The polarisation is averaged over about 0.1 eV.", "Moments that are too large can reverse the polarisation's sign, as they do in iron.", "r²SCAN puts the magnetic metals Cr, Fe and Co too low in energy beside many of their compounds, so one that has been made can seem unstable, most of all where that element is among its competing phases.", "In our tests r²SCAN made most magnetic metals' net moments too large, a few by over half. A weak moment can be several times too large, and even a large one may not be real."], "caution": "Some of these results are doubtful; see the notes after them.", "structure": {"cell": {"a": 3.631, "b": 14.069, "c": 7.465}, "sites": [["Sc", "2a", 0, 0, 0], ["Sc", "2b", 0.5, 0, 0.36], ["Sc", "4d", 0, 0.1956, 0.3858], ["Sc", "4e", 0.5, 0.123, 0.715], ["Fe", "2a", 0, 0, 0.6138], ["Ag", "4e", 0.5, 0.1679, 0.0914]], "relaxed_in": "r²SCAN", "starting_structure": "a calculated one from the Alexandria database"}, "values": {"magnetic_order": "ferrimagnetic", "kind_of_order_is_decided_in_this_method": true, "net_moment_μB_per_formula_unit": 1.44, "magnetisation_T": 0.088, "site_moments_μB": {"Sc1": 0.3, "Sc2": 0.33, "Sc3": 0.24, "Sc4": 0.29, "Fe": -2.06}, "spin_polarisation_at_fermi_level_percent": 2, "list_of_orders": [{"order": "parallel spins on Fe", "energy_meV_per_magnetic_atom": 0}, {"order": "spins opposed in none of the Fe–Fe pairs at 3.63 Å, half at 7.47 Å and 1/4 at 7.96 Å", "energy_meV_per_magnetic_atom": 25}, {"order": "spins opposed in none of the Fe–Fe pairs at 3.63 Å, all at 7.47 Å and half at 7.96 Å", "energy_meV_per_magnetic_atom": 52}, {"order": "spins opposed in none of the Fe–Fe pairs at 3.63 Å, none at 7.47 Å and all at 7.96 Å", "energy_meV_per_magnetic_atom": 59}, {"order": "spins opposed in all of the Fe–Fe pairs at 3.63 Å, none at 7.47 Å and none at 7.96 Å", "energy_meV_per_magnetic_atom": 196}]}, "ground_state": {"method": "r²SCAN", "program": "dft", "energy_above_hull_meV_per_atom": 78}, "notes_on_the_results": {"notes": ["By their coarse meshes of k-points, the list's energies can be several meV off.", "In a separate calculation of its elastic constants at 0 K, a strain lowered the structure's energy, so it came out mechanically unstable. These values are for it undistorted.", "The largest moments, on Fe, are outweighed by an opposed spin that is spread over the other atoms and between them.", "This is the lowest state found from 15 collinear starts. The list's distances and energies, per Fe, are from rougher runs with fewer k-points, on the structure relaxed from parallel spins. With the two compared states relaxed and with the full k-points, the best other state of short period whose large spins aren't parallel (spins opposed in none of the pairs at 3.63 Å, all at 7.47 Å and half at 7.96 Å) lies 27 meV per Fe higher. An order that turns over less often, as with two layers up and two down, or unevenly, as with one spin in four, lies closer to parallel spins, at +25 meV per Fe with the full k-points, but isn't counted as the best other state. The list leaves out further states, from +128 up.", "The best other state, which lay at +52 meV per Fe in the rougher runs, has relaxed into a structure that differs from the ground state's by a strain of up to 6.2% and shifts of up to 0.17 Å. A start with parallel spins that is relaxed from there reaches no clearly lower form."]}}